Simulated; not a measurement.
{"formula": "Pd2AgAu", "space_group": "P4/mmm", "property": "band gap", "method": {"name": "HSE06, without phonons or spin–orbit coupling", "program": "dft", "known_error": "In our tests HSE06 closed several narrow gaps, of up to 0.3 eV, and an optical one of 0.75 eV. A zero can also be false where the real crystal has a lower symmetry."}, "structure": {"cell": {"a": 4.023, "c": 3.975}, "sites": [["Pd", "2e", 0, 0.5, 0.5], ["Ag", "1a", 0, 0, 0], ["Au", "1c", 0.5, 0.5, 0]], "relaxed_in": "r²SCAN", "starting_structure": "a calculated one from the Alexandria database"}, "values": {"band_gap_eV": 0.0, "band_gap_with_spin_orbit_eV": null}, "ground_state": {"method": "r²SCAN", "program": "dft", "energy_above_hull_meV_per_atom": 8, "band_gap_eV": 0.0, "band_gap_with_spin_orbit_eV": 0.0, "magnetic_order": "none"}, "notes_on_the_results": {"notes": ["HSE06 with spin–orbit coupling wasn't run, since so plain a metal would have no gap with it either.", "The remaining notes are on the crystal's structure and ground state.", "The crystal lies 8 meV per atom above another structure of this formula, one built by analogy with a form of LiPd₂Au, in space group Imma."]}, "run_times": {"this_property": ["HSE06 single point with band energies (4 atoms, 250 k-points, bands at 8 k-points): 12 s on 16 vCPUs (Intel Xeon)."]}}